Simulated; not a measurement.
{"formula": "Co4GeAs3", "space_group": "Pm", "property": "orbital make-up of the electronic states", "method": {"name": "r²SCAN, with Löwdin's projections of the states", "program": "our DFT code", "known_error": "In our tests on 61 crystals, our DFT code and VASP agreed within 0.05 eV on a centre and 1 point on a share nine times in ten, but another choice of orbitals often changes a share by 10 to 60% of itself, and typically moves a centre by 0.1 eV, or by 0.3 for an early metal's d and 0.7 for a metal's p."}, "notes": ["Our DFT code projects the states on free atoms' orbitals, made orthogonal by Löwdin's method, and our own script averages over energy, so counts and shares are approximate.", "A shell's centre is the mean energy of the middle 80% of its filled states, over all its element's atoms, and its marks are the means around their 10% and 90% points. Its count includes its share of the bonds, so a formally empty shell has one too.", "Energies are from the Fermi level, and states are counted down to −12 eV, or −17 for Ge 4s, Ge 4p, As 4s and As 4p. A shell may have gaps between its marks, so its centre is a mean and needn't be a level. Weight in a distant band can pull a mark far out, and the centre too.", "Densities of states are of both spins, and are converged to about 5%, except beside narrow peaks and in dips. Those at the Fermi level are averaged over about 0.1 eV, so beside a steep edge they take in its tail.", "The rest of the states lies in shells that aren't named, such as most elements' outer s, or in no orbital, as between the atoms. Most metals' empty p shells aren't projected on, so their neighbours' counts and shares take in part of that weight.", "The remaining notes are on the crystal's structure and ground state.", "r²SCAN puts the magnetic metals Cr, Fe and Co too low in energy beside many of their compounds, so one that has been made can seem unstable, most of all where that element is among its competing phases."], "caution": "The crystal's structure or ground state is in some doubt; see the notes after the results.", "values": {"filled_shells": {"Co 3d": {"electrons_per_atom": 8.0, "centre_eV": -2.1, "lower_mark_eV": -4.3, "upper_mark_eV": -0.9}, "Ge 4s": {"electrons_per_atom": 1.5, "centre_eV": -9.23, "lower_mark_eV": -11.4, "upper_mark_eV": -4.9}, "Ge 4p": {"electrons_per_atom": 2.8, "centre_eV": -4.12, "lower_mark_eV": -8.9, "upper_mark_eV": -1.8}, "As 4s": {"electrons_per_atom": 1.6, "centre_eV": -12.17, "lower_mark_eV": -14.1, "upper_mark_eV": -7.2}, "As 4p": {"electrons_per_atom": 3.5, "centre_eV": -4.81, "lower_mark_eV": -7.9, "upper_mark_eV": -2.3}}, "states_at_the_fermi_level_per_eV_per_atom": 0.36, "mean_states_per_eV_per_atom_in_ranges_from_the_fermi_level": {"−1.5 to 0 eV": 1.06, "−0.3 to 0 eV": 0.34, "0 to 0.3 eV": 0.4, "0 to 1.5 eV": 0.51}, "shares_at_the_fermi_level_percent": {"Co 3d": 75, "As 4p": 14, "As 4s": 4, "Ge 4p": 4, "Ge 4s": 1, "the rest": 3}, "states_at_the_fermi_level_per_eV_per_atom_of_its_element": {"Co 3d": 0.53, "Ge 4s": 0.027, "Ge 4p": 0.1, "As 4s": 0.036, "As 4p": 0.13}}, "structure": {"cell": {"a": 5.215, "b": 3.434, "c": 5.81, "beta": 90.13}, "sites": [["Co", "1a", 0, 0, 0], ["Co", "1a", 0.4971, 0, 0.9016], ["Co", "1b", 0.0017, 0.5, 0.3946], ["Co", "1b", 0.4956, 0.5, 0.4955], ["Ge", "1a", 0.7999, 0, 0.6106], ["As", "1a", 0.2993, 0, 0.2854], ["As", "1b", 0.1911, 0.5, 0.7791], ["As", "1b", 0.6999, 0.5, 0.1109]], "relaxed_in": "r²SCAN", "starting_structure": "a guess, made by putting other elements into another crystal's structure, and relaxing or resizing it with learned potentials"}, "ground_state": {"method": "r²SCAN", "program": "our DFT code", "energy_above_hull_meV_per_atom": 3, "magnetic_order": "ferromagnetic", "kind_of_order_is_decided_in_this_method": false}, "notes_on_the_results": {"notes": ["Within 1.5 eV of the Fermi level the density of states, per eV and atom and averaged over about 0.1 eV, is highest (2.01) at −1.10 eV. It stays above half of that from −2.48 to −0.73 eV, which reaches beyond those 1.5 eV. Within 1.5 eV of the Fermi level it is lowest (0.25) at −0.35 eV.", "The remaining notes are on the crystal's structure and ground state.", "The magnetic order is undecided, since the lowest states are too close to rank with confidence. DFT often gives a metal weak moments that the real one lacks, so this one's may not be real."]}, "run_times": {"this_property": ["Our DFT code, r²SCAN single point with density of states (8 atoms, 420 k-points, 2,964-point k-mesh for the density of states, spin-polarised): 3.1 min on 16 vCPUs (AMD EPYC)."]}}